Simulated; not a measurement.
{"formula": "DyMnGa", "space_group": "P-62m", "property": "plasma frequency and Fermi velocity", "method": {"name": "r²SCAN", "program": "Our DFT code and BoltzTraP2 26.3.1", "known_error": "In our tests on 28 metals, its plasma frequencies missed the measured ones by 13% in the median and were mostly too high, most of all in the magnets Fe and FeSn, at 1.7 and 2.6 times the measured."}, "notes": ["BoltzTraP2 interpolated the bands from 1155 irreducible k-points. The sums over the Fermi surface are at 300 K, without spin–orbit coupling, averaged over magnetic domains. The plasma frequency is Drude's, unscreened. All electrons are taken to have one mean free path λ, which isn't calculated. Correlations that make electrons heavier are left out.", "These are the figures of the magnetic order that is given, and can change much with that order.", "The remaining notes are on the crystal's structure and ground state.", "Dy is calculated as trivalent, with its 4f electrons held in the core, so their moment and levels are left out. Its PAW file is pslibrary's, regenerated with an added f projector that was set by agreement with VASP.", "r²SCAN can give a metal moments that are too large, or that the real one lacks, and can choose the wrong order.", "r²SCAN's large moments on Mn made several metals' volumes over 5% too large in our tests."], "caution": "The crystal's structure or ground state is in some doubt; see the notes after the results.", "values": {"plasma_frequency_eV": 1.59, "rms_fermi_velocity_1e5_m_per_s": 2.22, "resistivity_times_mean_free_path_1e-16_ohm_m2": 47.5, "lowest_plasma_frequency_eV": 0.77, "highest_plasma_frequency_eV": 2.52, "resistivity_times_mean_free_path_along_best_axis_1e-16_ohm_m2": 19.4, "resistivity_times_mean_free_path_along_worst_axis_1e-16_ohm_m2": 172}, "structure": {"cell": {"a": 7.037, "c": 4.272}, "sites": [["Dy", "3f", 0.4234, 0, 0], ["Mn", "3g", 0.7669, 0, 0.5], ["Ga", "1a", 0, 0, 0], ["Ga", "2d", "1/3", "2/3", 0.5]], "relaxed_in": "r²SCAN", "starting_structure": "a calculated one from the Materials Project"}, "ground_state": {"method": "r²SCAN", "program": "our DFT code", "energy_above_hull_meV_per_atom": 0, "magnetic_order_without_4f_moments": "antiferromagnetic", "kind_of_order_is_decided_in_this_method": false}, "notes_on_the_results": {"notes": ["The plasma frequency is 0.77 eV in the ab plane and 2.52 along c, with a root mean square of 1.59. On their own k-mesh, these sums have 0.40 states per eV and atom at the Fermi level.", "The resistivity times λ is 172 × 10⁻¹⁶ Ω m² in the ab plane and 19.4 along c, with a harmonic mean of 47.5.", "The remaining notes are on the crystal's structure and ground state.", "The magnetic order is undecided, since the lowest states are too close to rank with confidence.", "A non-collinear magnetic order, of which none was calculated, is likely to be lower.", "In its magnetic order, a distortion shifts atoms by up to 0.03 Å, which is averaged out in the structure that is given."]}, "run_times": {"this_property": ["Our DFT code, r²SCAN single point with band energies, 9 runs (18 atoms, 288 k-points, spin-polarised): from 1.9 min (bands at 64 k-points) to 5.0 min (bands at 385 k-points) on 16 vCPUs (AMD EPYC), summing to 34 min.", "BoltzTraP2, band interpolation and Boltzmann transport, 4 runs (18 atoms): from 4 s (20 bands, 64 irreducible k-points) to 10 s (18 bands, 1,155 irreducible k-points) on 4 vCPUs (AMD EPYC), summing to 24 s.", "Together these used 9.0 vCPU-hours."]}}